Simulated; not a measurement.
{"formula": "Y3Rh", "space_group": "Pnma", "property": "surface energy and work function", "of": {"face": "(0 1 0)", "termination": "Y, with YRh at 1.77 Å beneath it as cut"}, "method": {"name": "r²SCAN on a slab", "program": "dft", "known_error": "In our r²SCAN tests on four faces of Fe and Ni, work functions were 0.25 to 1.0 eV too low, and Fe's mean surface energy matched measurement; other magnets' are untested."}, "notes": ["The slab was started in the crystal's magnetic order, and no other was tried at the face.", "The surface stress is rough: in our test on one face of a metal, it went from 0.8 to 1.9 N/m with the mesh and the thickness.", "The cut breaks 30.8 Y–Y (3.55 to 3.67 Å) and 8.8 Y–Rh (3.39 Å) bonds per nm², for the two new faces together.", "The slab is bare and stoichiometric. A learned potential (PET-OMat) chose its cut and starting positions, from which r²SCAN relaxed it. A reconstruction may have been missed, and no other thickness was tried."], "caution": "The crystal's structure or ground state is in some doubt; see the notes after the results.", "values": {"surface_energy_J_per_m2": 1.04, "work_function_eV": 2.86, "tensile_surface_stress_averaged_over_directions_N_per_m": 0.5, "outer_atoms_move_out_from_slab_middle_A": {"Y": -0.17}}, "structure": {"cell": {"a": 7.149, "b": 9.6, "c": 6.356}, "sites": [["Y", "4c", 0.0392, 0.25, 0.1407], ["Y", "8d", 0.1726, 0.0652, 0.6749], ["Rh", "4c", 0.3807, 0.25, 0.9435]], "relaxed_in": "r²SCAN", "starting_structure": "a calculated one from the Materials Project", "slab": {"atoms": 32, "thickness_A": 19.2, "surface_cell": {"a": 6.36, "b": 7.15, "gamma": 90.0}}}, "ground_state": {"method": "r²SCAN", "program": "dft", "energy_above_hull_meV_per_atom": 0, "magnetic_order": "ferromagnetic"}, "notes_on_the_results": {"notes": ["The remaining notes are on the crystal's structure and ground state.", "DFT often gives a metal weak moments that the real one lacks, so this one's may not be real."]}, "run_times": {"this_property": ["The learned potential PET-OMat, first guess at the structure, which DFT may not use (16 atoms): 14 s on 4 vCPUs (AMD EPYC).", "The learned potential PET-OMat, screening and relaxations of candidate slabs, 3 runs (at most 96 atoms): from 50 s (1 face) to 4.1 min (14 faces) on 16 vCPUs (AMD EPYC), summing to 6.0 min.", "r²SCAN relaxation in a fixed cell, 3 runs (32 atoms, spin-polarised, cell with vacuum): from 3.2 min to 5.5 min (both of those: 24 k-points, 6 steps) on 16 vCPUs (AMD EPYC), summing to 12 min.", "r²SCAN single point, 6 runs (spin-polarised): from 56 s (16 atoms, 504 k-points) to 6.0 min (32 atoms, 54 k-points, cell with vacuum) on 16 vCPUs, summing to 18 min.", "Together these used 9.8 vCPU-hours.", "These runs were for 3 cuts of its faces together."]}}